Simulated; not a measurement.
{"formula": "Ca2PdPt4Sb3", "space_group": "P-4m2", "property": "relaxed structure and formation energy", "method": {"name": "r²SCAN", "program": "our DFT code", "known_error": "On compounds other than oxides and halides in our tests, it missed measured formation enthalpies by 0.06 eV per atom and volumes by 1.6% on average. Its competing phases and elements may have used any of our builds. Put on one zero, their energies agreed within 0.13 meV per atom in nine of ten, but about one magnetic run in fifty ended in another state."}, "notes": ["A learned potential took the relaxation's first steps, and DFT finished it. No distortion of lower symmetry was looked for, except any that an order of spins or orbitals brings, so the crystal may be unstable against one.", "The values with spin–orbit coupling rest on a further run, with no atom moved. All the others leave it out. In our tests on six compounds, our DFT code and VASP differed by 0.01 eV per atom on average in the coupling's effect on the formation energy.", "The hull is built from a list of measured and predicted phases of these elements, in the same method. Most of those were relaxed by a learned potential and then loosely by DFT, which in a few left the potential's cell as it was.", "In our tests the cohesive energies of 22 transition metals missed by 0.4 eV per atom on average, and a compound carries its elements' errors in proportion.", "The states at the Fermi level are averaged over about 0.1 eV.", "A label such as Pt1 counts that element's sites, in the structure's order.", "Our list of phases has no other structure of this formula, so none was compared."], "structure": {"cell": {"a": 4.4, "c": 11.066}, "sites": [["Ca", "2g", 0, 0.5, 0.2397], ["Pd", "1a", 0, 0, 0], ["Pt", "1c", 0.5, 0.5, 0.5], ["Pt", "1d", 0, 0, 0.5], ["Pt", "2g", 0, 0.5, 0.8615], ["Sb", "1b", 0.5, 0.5, 0], ["Sb", "2g", 0, 0.5, 0.6335]], "relaxed_in": "r²SCAN", "before_relaxation": {"source": "a calculated one from the Alexandria database", "space_group": "P-4m2", "cell": {"a": 4.291, "c": 11.77}, "sites": [["Ca", "2g", 0, 0.5, 0.2321], ["Pd", "1a", 0, 0, 0], ["Pt", "1c", 0.5, 0.5, 0.5], ["Pt", "1d", 0, 0, 0.5], ["Pt", "2g", 0, 0.5, 0.8512], ["Sb", "1b", 0.5, 0.5, 0], ["Sb", "2g", 0, 0.5, 0.635]]}}, "values": {"formation_energy_eV_per_atom": -0.739, "energy_above_hull_meV_per_atom": 93, "cohesive_energy_eV_per_atom": 4.6, "band_gap_eV": 0.0, "states_at_fermi_level_per_eV_per_atom": 0.47, "unenhanced_sommerfeld_coefficient_mJ_per_K2_per_mol_of_atoms": 1.11, "density_g_per_cm3": 10.33, "volume_Å3_per_atom": 21.42, "magnetic_order": "none", "formation_energy_with_spin_orbit_eV_per_atom": -0.709, "band_gap_with_spin_orbit_eV": 0.0, "states_at_fermi_level_with_spin_orbit_per_eV_per_atom": 0.48, "dimensions_of_bonding": 3, "is_polar": false, "nearest_neighbours_Å": {"Pt–Sb": 2.52, "Pd–Pt": 2.68, "Ca–Pt": 3.31}, "neighbours": {"Ca": "8 Pt (4 at 3.31 and 4 at 3.62 Å), 6 Sb (4 at 3.41 and 2 at 3.45 Å) and 2 Pd at 3.45 Å", "Pd": "4 Pt at 2.68 Å, 4 Sb at 3.11 Å and 4 Ca at 3.45 Å [distorted cuboctahedron]", "Pt1 and Pt2": "4 Sb at 2.65 Å, 4 Pt at 3.11 Å and 4 Ca at 3.62 Å", "Pt3": "3 Sb (1 at 2.52 and 2 at 2.68 Å), 2 Pd at 2.68 Å and 4 Ca at 3.31 Å", "Sb1": "4 Pt at 2.68 Å, 4 Pd at 3.11 Å and 4 Ca at 3.45 Å [distorted cuboctahedron]", "Sb2": "5 Pt (1 at 2.52 and 4 at 2.65 Å) and 4 Ca at 3.41 Å"}, "lowest_mixture_of_other_formulas": [{"formula": "CaPt2", "space_group": "Fd-3m", "share_of_atoms": 0.338, "formation_energy_eV_per_atom": -1.024, "structure_is_from": "the Materials Project"}, {"formula": "PtSb2", "space_group": "Pa-3", "share_of_atoms": 0.263, "formation_energy_eV_per_atom": -0.53, "structure_is_from": "the Materials Project"}, {"formula": "CaPtSb", "space_group": "Pnma", "share_of_atoms": 0.263, "formation_energy_eV_per_atom": -1.086, "structure_is_from": "the Materials Project"}, {"formula": "Pd8Sb3", "space_group": "R-3c", "share_of_atoms": 0.138, "formation_energy_eV_per_atom": -0.45, "structure_is_from": "the Materials Project"}], "energy_above_that_mixture_meV_per_atom": 93}, "notes_on_the_results": {"notes": ["The formation energy is relative to fcc Ca, fcc Pd (ferromagnetic in r²SCAN, unlike the real metal; the moments lower that metal by about 10 meV per Pd atom), fcc Pt and rhombohedral Sb.", "No lower state came from starting with parallel spins."]}, "run_times": {"relaxation_and_ground_state": ["The learned potential PET-MAD, first guess at the structure, which DFT may not use (10 atoms): 10 s on 4 vCPUs (AMD EPYC).", "Our DFT code, r²SCAN single point, 5 runs (10 atoms): from 31 s (144 k-points, light settings) to 66 s (384 k-points) on 4 vCPUs (Intel Xeon), summing to 4.4 min.", "Our DFT code, r²SCAN relaxation (10 atoms, 196 k-points, 5 steps): 14 s on 16 vCPUs (AMD EPYC).", "Our DFT code, r²SCAN single point with band energies (10 atoms, 200 k-points, bands at 121 k-points): 19 s on 16 vCPUs (Intel Xeon).", "Our DFT code, r²SCAN single point with density of states (10 atoms, 147 k-points, 1,176-point k-mesh for the density of states): 16 s on 16 vCPUs (AMD EPYC).", "Our DFT code, r²SCAN+SOC single point with density of states (10 atoms, 147 k-points, 1,176-point k-mesh for the density of states): 54 s on 16 vCPUs (AMD EPYC).", "Together these used 46 vCPU-minutes."]}}